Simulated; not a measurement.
{"formula": "HfZr3Nb8", "space_group": "R3m", "property": "orbital make-up of the electronic states", "method": {"name": "r²SCAN, with Löwdin's projections of the states", "program": "our DFT code", "known_error": "In our tests on 61 crystals, our DFT code and VASP agreed within 0.05 eV on a centre and 1 point on a share nine times in ten, but another choice of orbitals often changes a share by 10 to 60% of itself, and typically moves a centre by 0.1 eV, or by 0.3 for an early metal's d and 0.7 for a metal's p."}, "notes": ["Our DFT code projects the states on free atoms' orbitals, made orthogonal by Löwdin's method, and our own script averages over energy, so counts and shares are approximate.", "A shell's centre is the mean energy of the middle 80% of its filled states, over all its element's atoms, and its marks are the means around their 10% and 90% points. Its count includes its share of the bonds, so a formally empty shell has one too.", "Energies are from the Fermi level, and states are counted down to −17 eV. A shell may have gaps between its marks, so its centre is a mean and needn't be a level. Weight in a distant band can pull a mark far out, and the centre too.", "Densities of states are of both spins, and are converged to about 5%, except beside narrow peaks and in dips. Those at the Fermi level are averaged over about 0.1 eV, so beside a steep edge they take in its tail.", "The rest of the states lies in shells that aren't named, such as most elements' outer s, or in no orbital, as between the atoms. Most metals' empty p shells aren't projected on, so their neighbours' counts and shares take in part of that weight.", "These states are calculated without spin–orbit coupling, which would split Hf 5d."], "caution": "The crystal's structure or ground state is in some doubt; see the notes after the results.", "values": {"filled_shells": {"Hf 5d": {"electrons_per_atom": 2.7, "centre_eV": -1.11, "lower_mark_eV": -2.8, "upper_mark_eV": -0.1}, "Zr 4d": {"electrons_per_atom": 2.9, "centre_eV": -1.05, "lower_mark_eV": -2.8, "upper_mark_eV": -0.1}, "Nb 4d": {"electrons_per_atom": 4.3, "centre_eV": -1.46, "lower_mark_eV": -3.1, "upper_mark_eV": -0.3}}, "states_at_the_fermi_level_per_eV_per_atom": 1.79, "mean_states_per_eV_per_atom_in_ranges_from_the_fermi_level": {"−1.5 to 0 eV": 1.68, "−0.3 to 0 eV": 2.16, "0 to 0.3 eV": 1.25, "0 to 1.5 eV": 0.64}, "shares_at_the_fermi_level_percent": {"Nb 4d": 52, "Zr 4d": 25, "Hf 5d": 9, "the rest": 14}, "states_at_the_fermi_level_per_eV_per_atom_of_its_element": {"Hf 5d": 1.86, "Zr 4d": 1.83, "Nb 4d": 1.39}}, "structure": {"cell": {"a": 5.544, "c": 27.147}, "sites": [["Hf", "3a", 0, 0, 0], ["Zr", "3a", 0, 0, 0.1248], ["Zr", "3a", 0, 0, 0.5001], ["Zr", "3a", 0, 0, 0.6254], ["Nb", "3a", 0, 0, 0.3128], ["Nb", "3a", 0, 0, 0.8123], ["Nb", "9b", 0.1664, 0.8336, 0.8964], ["Nb", "9b", 0.1669, 0.8331, 0.3954]], "relaxed_in": "r²SCAN", "starting_structure": "a calculated one from the Alexandria database"}, "ground_state": {"method": "r²SCAN", "program": "our DFT code", "energy_above_hull_meV_per_atom": 63, "magnetic_order": "ferromagnetic", "kind_of_order_is_decided_in_this_method": false}, "notes_on_the_results": {"notes": ["Within 1.5 eV of the Fermi level the density of states, per eV and atom and averaged over about 0.1 eV, is highest (2.23) at −0.20 eV. It stays above half of that from −1.43 to +0.18 eV. Within 1.5 eV of the Fermi level it is lowest (0.41) at +0.65 eV.", "The remaining notes are on the crystal's structure and ground state.", "The magnetic order is undecided, since the lowest states are too close to rank with confidence. DFT often gives a metal weak moments that the real one lacks, so this one's may not be real."]}, "run_times": {"this_property": ["Our DFT code, r²SCAN single point with density of states (12 atoms, 8×8×8 k-mesh, 14×14×14 k-mesh for the density of states, spin-polarised): 3.4 min on 16 vCPUs (AMD EPYC)."]}}